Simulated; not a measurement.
{"formula": "Bi2Te3", "space_group": "R3m", "property": "phonon spectrum", "method": {"name": "harmonic phonons by finite displacements in r²SCAN+rVV10", "program": "The DFT code for the forces and phonopy 4.13 for the interpolation, with our own scripts for the force constants and sums", "known_error": "In our tests of r²SCAN on insulators without moments, the highest optical frequency at Γ, without any longitudinal shift, was typically 1.3% from the measured one (91 crystals) and the entropy at 298 K 1.2% (62), with nine in ten within about 6 and 4%, but one soft polar mode was 30% too low."}, "notes": ["The force constants are from frozen waves at 4 distinct wavevectors, on a superlattice that is at least 8 Å across.", "The LO–TO splitting is from Born charges and ε∞ found by perturbation theory with r²SCAN.", "The sums over the modes are given whether or not the crystal survives to each temperature, and leave out anharmonicity and thermal expansion.", "An instability between the calculated wavevectors could be missed, as could a weak one to a uniform strain.", "The Debye temperature is that of a Debye spectrum with the same mean frequency, and can lie far from the usual one, which rests on the sound waves.", "The dispersion's lines are in the reciprocal axes of the conventional cell, and run from Γ up to the wave that doubles the primitive cell. A point with * is interpolated, which is least sure for the lowest branches, and can make a real mode imaginary. At ζ = 0 the longitudinal modes have their shift for that direction. On a superlattice under 10 Å across, a low mode with * can be off by half or more, as one was in our test of HfVGe.", "Wavevectors q are in the reciprocal axes of the conventional cell.", "The vibrations are calculated without spin–orbit coupling, which can shift them with such heavy atoms.", "The remaining notes are on the crystal's structure and ground state.", "The ground state's two gaps alone don't show whether spin–orbit coupling has inverted the bands.", "Without spin–orbit coupling, the gap in r²SCAN+rVV10 of a compound of Pb, Bi or Po can be far wider than the real one, as it is in PbTe and Bi₂Te₃.", "With spin–orbit coupling a gap in r²SCAN+rVV10 is usually too narrow, unless the bands are inverted, so it needn't be nearer the real one than the gap without."], "caution": "Some of these results are doubtful; see the notes after them.", "values": {"has_imaginary_modes": false, "highest_frequency_cm-1": 147, "optical_frequencies_at_gamma_cm-1": [33, 33, 63, 76, 76, 102, 102, 104, 104, 108, 140, 147], "frequencies_at_zone_boundary_cm-1": {"q = (0, 0, 3/2)": [14, 14, 24, 32, 32, 57, 78, 78, 100, 100, 106, 106, 117, 147, 147], "q = (1/2, 0, 1/2)": [35, 38, 45, 49, 58, 68, 73, 86, 95, 99, 101, 105, 110, 121, 134], "q = (0, 1/2, 1)": [37, 40, 44, 48, 58, 66, 76, 85, 97, 97, 101, 106, 109, 123, 133]}, "dispersion_cm-1": {"(ζ, 0, 0)": {"ζ = 0": [0, 0, 0, 33, 33, 63, 77, 97, 102, 102, 104, 108, 128, 140, 147], "ζ = 3/8*": [36, 37, 44, 47, 58, 72, 77, 89, 93, 96, 101, 107, 110, 123, 135], "ζ = 3/4*": [33, 34, 40, 42, 56, 65, 81, 94, 96, 97, 101, 112, 118, 130, 136], "ζ = 9/8*": [23, 24, 30, 34, 43, 57, 79, 96, 100, 103, 104, 109, 117, 140, 142], "ζ = 3/2": [37, 40, 44, 48, 58, 66, 76, 85, 97, 97, 101, 106, 109, 123, 133]}, "(ζ, ζ, 0)": {"ζ = 0": [0, 0, 0, 33, 33, 63, 77, 97, 102, 102, 104, 108, 128, 140, 147], "ζ = 1/6*": [33, 39, 44, 46, 55, 66, 82, 91, 93, 95, 103, 110, 119, 126, 133], "ζ = 1/4*": [38, 43, 47, 51, 60, 69, 83, 90, 91, 96, 104, 106, 108, 118, 126], "ζ = 1/3*": [36, 44, 46, 52, 64, 76, 87, 88, 89, 96, 101, 103, 107, 116, 121], "ζ = 1/2": [37, 40, 44, 48, 58, 66, 76, 85, 97, 97, 101, 106, 109, 123, 133]}, "(0, 0, ζ)": {"ζ = 0": [0, 0, 0, 33, 33, 63, 77, 77, 102, 102, 104, 104, 117, 147, 147], "ζ = 3/8*": [5, 5, 8, 33, 33, 63, 77, 77, 102, 102, 105, 105, 117, 147, 147], "ζ = 3/4*": [10, 10, 16, 33, 33, 61, 77, 77, 101, 101, 106, 106, 117, 147, 147], "ζ = 9/8*": [13, 13, 22, 32, 32, 58, 78, 78, 100, 100, 106, 106, 117, 147, 147], "ζ = 3/2": [14, 14, 24, 32, 32, 57, 78, 78, 100, 100, 106, 106, 117, 147, 147]}}, "density_of_states": {"bin_width_cm-1": 10, "percent_of_modes": [0, 1, 2, 11, 12, 7, 7, 3, 8, 15, 16, 6, 7, 5, 1]}, "mean_frequency_cm-1": 82, "mean_frequency_by_element_cm-1": {"Bi": 69, "Te": 90}, "debye_temperature_of_the_mean_frequency_K": 157, "widest_gap_cm-1": 0, "zero_point_energy_meV_per_atom": 15.2, "vibrational_free_energy_meV_per_atom": {"50 K": 13, "100 K": 3, "200 K": -32, "298 K": -78, "600 K": -267, "1000 K": -578}, "vibrational_entropy_J_per_K_mol_atoms": {"50 K": 11.4, "100 K": 24.8, "200 K": 41.0, "298 K": 50.7, "600 K": 68.0, "1000 K": 80.7}, "isochoric_heat_capacity_J_per_K_mol_atoms": {"50 K": 16.0, "100 K": 22.0, "200 K": 24.1, "298 K": 24.6, "600 K": 24.9, "1000 K": 24.9}, "isochoric_specific_heat_at_298_K_J_per_g_K": 0.153, "mean_on_site_force_constant_N_per_m": {"Bi": 73, "Te": 67}, "rms_displacement_along_one_axis_at_298_K_Å": {"Bi": 0.123, "Te": 0.113}, "rms_displacement_along_one_axis_at_0_K_Å": {"Bi": 0.039, "Te": 0.041}, "rms_displacement_by_axis_at_298_K_Å": {"Bi": {"c": 0.135, "perpendicular to c": 0.116}, "Te": {"c": 0.122, "perpendicular to c": 0.108}}}, "measured": ["Measured on Bi2Te3 (rhombohedral, R-3m): Debye temperature 155 K.", "Measured on Bi2Te3 (R-3m): Debye temperature 155 K (calorimetric, low-temperature limit).", "Measured on Bi2Te3 (R-3m): Debye temperature 155 K (calorimetric, near 0 K, from T^3 law).", "Measured on Bi2Te3 (R-3m): heat capacity 28.8 cal/(mol K) (298 K).", "Measured on Bi2Te3 (tetradymite, R-3m): heat capacity 124 J/(mol K), or 24.8 J/(K·mol of atoms) (300 K).", "Measured on Bi2Te3 (R-3m): highest zone-centre phonon 134 cm⁻¹ (single crystal, 298 K, A1g Raman mode, bulk, Raman spectroscopy).", "Measured on Bi2Te3 (R-3m): highest zone-centre phonon 132.1 cm⁻¹ (Raman).", "Measured on Bi2Te3 (R-3m): standard entropy 260.9 J/(mol K) (298 K).", "Measured on Bi2Te3 (R-3m): standard entropy 260.9 J/(mol K), or 52.18 J/(K·mol of atoms) (298 K)."], "structure": {"cell": {"a": 4.371, "c": 32.132}, "sites": [["Bi", "3a", 0, 0, 0], ["Bi", "3a", 0, 0, 0.13], ["Te", "3a", 0, 0, 0.2799], ["Te", "3a", 0, 0, 0.5169], ["Te", "3a", 0, 0, 0.7318]], "relaxed_in": "r²SCAN+rVV10", "starting_structure": "a calculated one from the Alexandria database"}, "ground_state": {"method": "r²SCAN+rVV10", "program": "dft", "energy_above_hull_meV_per_atom": 10, "magnetic_order": "none"}, "notes_on_the_results": {"notes": ["The optical frequencies at Γ are without the shift of the longitudinal modes, which takes none above the highest.", "The zone's boundary is listed only where a wave doubles the cell. The softest mode there has 56% of its kinetic energy on Bi and 44% on Te, and moves the atoms mostly perpendicular to c. Bi moves furthest.", "The spectrum has no gap wider than 6 cm⁻¹.", "The displacements are rough, since they rest on long waves that slide layers, chains or molecules past one another.", "The remaining notes are on the crystal's structure and ground state.", "The crystal lies 10 meV per atom above another structure of this formula, a measured one (COD 9012064) in space group R-3m."]}, "run_times": {"this_property": ["r²SCAN+rVV10 single point (5 atoms, 392 k-points): 23 s on 4 vCPUs (AMD EPYC).", "r²SCAN+rVV10 single point, 35 runs: from 15 s (5 atoms, 392 k-points) to 48 s (10 atoms, 196 k-points) on 16 vCPUs, summing to 15 min.", "r²SCAN DFPT permittivity and Born charges with their ground state (5 atoms, 338 k-points, further k-points of its own for the field's response): 47 s on 16 vCPUs (AMD EPYC).", "phonopy, phonon spectrum and thermal properties from given force constants (5 atoms): 2 s on 4 vCPUs (Intel Xeon).", "phonopy, phonon density of states from given force constants (5 atoms): 1 s on 4 vCPUs (Intel Xeon).", "phonopy, phonon dispersion from given force constants (5 atoms): 1 s on 4 vCPUs (Intel Xeon).", "Together these used 4.3 vCPU-hours."]}}